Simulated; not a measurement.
{"formula": "YInTeSe", "space_group": "R3m", "property": "dielectric response", "method": {"name": "r²SCAN perturbation theory for the field, and r²SCAN+rVV10 finite displacements for the vibrations, at 0 K", "program": "dft", "known_error": "In our tests against measurements, in r²SCAN, electronic permittivities of main-group and closed-shell compounds were typically 4% too high (65 crystals), and static ones from 20 to 40 were 16% off (20, mostly measured at room temperature)."}, "notes": ["In our tests on crystals that have gaps under 1.5 eV and no Pb or Bi, the electronic permittivity was up to 40% off.", "The indices and the reflectance, at normal incidence, hold well below the gap and above the vibrations, and the polarisability is by Clausius and Mossotti's relation. A single permittivity is a mean over directions, and the single index and the reflectance follow from the mean electronic permittivity. The principal indices are listed lowest first, and the birefringence is their spread.", "Tensors have x along a and y in the plane of a and b, and a Born tensor is that of the atom at its site's listed position, with a row for each direction of the field.", "The listed frequencies are harmonic, at Γ and transverse, with each degenerate set given once. Stability away from Γ wasn't calculated.", "The static permittivity is for a cell that keeps its shape, so it leaves out any part from a piezoelectric strain.", "The values leave out spin–orbit coupling.", "The remaining notes are on the crystal's structure and ground state.", "Without spin–orbit coupling, a narrow gap in r²SCAN+rVV10 of a compound of Sb, Te, Hg or Tl can be too wide as well as too narrow."], "structure": {"cell": {"a": 4.239, "c": 23.971}, "sites": [["Y", "3a", 0, 0, 0], ["In", "3a", 0, 0, 0.1639], ["Te", "3a", 0, 0, 0.5862], ["Se", "3a", 0, 0, 0.3932]], "relaxed_in": "r²SCAN+rVV10", "starting_structure": "a calculated one from the Alexandria database"}, "values": {"static_permittivity": 24.6, "electronic_permittivity": 9.73, "ionic_permittivity": 14.9, "refractive_index": 3.12, "principal_refractive_indices": [3.024, 3.024, 3.303], "birefringence": 0.279, "reflectance_below_the_gap": 0.265, "electronic_polarisability_Å3_per_formula_unit": 22.1, "static_permittivity_tensor": [[20.9, 0, 0], [0, 20.9, 0], [0, 0, 32.1]], "electronic_permittivity_tensor": [[9.15, 0, 0], [0, 9.15, 0], [0, 0, 10.9]], "born_charges_e": [{"site": "Y", "mean": 4.09, "tensor": [[4.24, 0, 0], [0, 4.24, 0], [0, 0, 3.8]]}, {"site": "In", "mean": 2.31, "tensor": [[1.88, 0, 0], [0, 1.88, 0], [0, 0, 3.17]]}, {"site": "Te", "mean": -3.08, "tensor": [[-2.99, 0, 0], [0, -2.99, 0], [0, 0, -3.26]]}, {"site": "Se", "mean": -3.33, "tensor": [[-3.14, 0, 0], [0, -3.14, 0], [0, 0, -3.7]]}], "infrared_active_frequencies_cm-1": [51, 75, 99, 134, 154, 182], "permittivity_that_each_adds": [2.39, 6.08, 1.64, 0.04, 3.8, 0.96], "other_optical_frequencies_cm-1": [], "highest_polar_longitudinal_frequency_cm-1": 211}, "ground_state": {"method": "r²SCAN+rVV10", "program": "dft", "energy_above_hull_meV_per_atom": 79, "magnetic_order": "none"}, "notes_on_the_results": {"notes": ["Of the 14.9 that the ions add to the mean permittivity, 6.08 comes from the vibration at 75 cm⁻¹ (kinetic energy 65% In, 22% Se and 12% Te), 3.80 from that at 154 cm⁻¹ (51% Y and 49% Se) and 2.39 from that at 51 cm⁻¹ (70% In, 14% Y and 12% Se). The polar vibrations' mean frequency, weighted by what each adds and taken over inverse squares, is 80 cm⁻¹.", "The lowest optical vibration's kinetic energy is 70% In, 14% Y and 12% Se, and the highest one's 72% Y and 20% Se."]}, "run_times": {"this_property": ["r²SCAN+rVV10 finite-difference Γ-point phonons with their ground state (4 atoms, 196 k-points): 21 s on 16 vCPUs (Intel Xeon).", "r²SCAN DFPT permittivity and Born charges with their ground state (4 atoms, 196 k-points, further k-points of its own for the field's response): 51 s on 4 vCPUs (AMD EPYC).", "Together these used 9.0 vCPU-minutes."]}}